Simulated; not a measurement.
{"formula": "AgMgInSe3", "space_group": "Cm", "property": "Raman spectrum", "method": {"name": "harmonic modes at Γ, from force constants by displacements in r²SCAN+rVV10, and Born charges and Raman tensors by perturbation theory in r²SCAN, with Placzek's formula for a powder's areas at 532 nm and 300 K, off resonance", "program": "The DFT code, with our own scripts for the modes, their symmetries and their areas", "known_error": "In our tests on 40 insulators, half of 110 measured Raman lines were met within 1.4%, and nine in ten within 7%."}, "notes": ["Strongest means of largest area. Widths aren't calculated, and a narrow line may stand taller.", "Only a few kinds of bond are examined in naming a mode's motion, so it may also stretch others.", "The remaining notes are on the crystal's structure and ground state.", "r²SCAN+rVV10 puts Cu's and Ag's filled d levels too high, so such a compound's gap is typically 0.6 to 1.1 eV too narrow, and can close."], "caution": "Some of these results are doubtful; see the notes after them.", "values": {"lines_allowed_by_symmetry": 15, "strongest_line_cm-1": null, "strongest_line_percent_of_area": null, "strongest_line_efficiency_1e-9_per_cm_per_sr": null, "total_efficiency_1e-9_per_cm_per_sr": null, "lines": [{"frequency_cm-1": 28, "symmetry": "A″", "area_percent_of_strongest": null, "kinetic_energy_and_motion": "Ag 45%, Se 37%"}, {"frequency_cm-1": 57, "symmetry": "A′", "area_percent_of_strongest": null, "kinetic_energy_and_motion": "Ag 52%, Se 26%, In 18%"}, {"frequency_cm-1": 61, "symmetry": "A″", "area_percent_of_strongest": null, "kinetic_energy_and_motion": "Se 56%, In 29%, Mg 15%"}, {"frequency_cm-1": 69, "symmetry": "A′", "area_percent_of_strongest": null, "kinetic_energy_and_motion": "Ag 44%, Se 29%, In 21%"}, {"frequency_cm-1": 131, "symmetry": "A′", "area_percent_of_strongest": null, "kinetic_energy_and_motion": "Se 50%, Ag 28%, In 15%"}, {"frequency_cm-1": 135, "symmetry": "A′", "area_percent_of_strongest": null, "kinetic_energy_and_motion": "Se 60%, Ag 22%"}, {"frequency_cm-1": 147, "symmetry": "A′", "area_percent_of_strongest": null, "kinetic_energy_and_motion": "Se 90%"}, {"frequency_cm-1": 151, "symmetry": "A″", "area_percent_of_strongest": null, "kinetic_energy_and_motion": "Se 66%, Ag 32%"}, {"frequency_cm-1": 179, "symmetry": "A′", "area_percent_of_strongest": null, "kinetic_energy_and_motion": "Se 91%"}, {"frequency_cm-1": 183, "symmetry": "A″", "area_percent_of_strongest": null, "kinetic_energy_and_motion": "Se 67%, In 32%; stretches In–Se"}, {"frequency_cm-1": 208, "symmetry": "A′", "area_percent_of_strongest": null, "kinetic_energy_and_motion": "Se 61%, In 37%; stretches In–Se"}, {"frequency_cm-1": 225, "symmetry": "A′", "area_percent_of_strongest": null, "kinetic_energy_and_motion": "Se 57%, In 41%; stretches In–Se"}, {"frequency_cm-1": 262, "symmetry": "A′", "area_percent_of_strongest": null, "kinetic_energy_and_motion": "Mg 80%, Se 20%; stretches Mg–Se"}, {"frequency_cm-1": 284, "symmetry": "A″", "area_percent_of_strongest": null, "kinetic_energy_and_motion": "Mg 75%, Se 25%; stretches Mg–Se"}, {"frequency_cm-1": 301, "symmetry": "A′", "area_percent_of_strongest": null, "kinetic_energy_and_motion": "Mg 83%, Se 17%; stretches Mg–Se"}], "optical_modes_by_where_symmetry_allows_them": {"Raman and infrared": "10A′ + 5A″"}, "mean_electronic_permittivity": 6.38}, "structure": {"cell": {"a": 14.105, "b": 4.231, "c": 6.042, "beta": 115.62}, "sites": [["Ag", "2a", 0, 0, 0], ["Mg", "2a", 0.3367, 0, 0.3397], ["In", "2a", 0.6652, 0, 0.652], ["Se", "2a", 0.1716, 0, 0.9194], ["Se", "2a", 0.4973, 0, 0.2547], ["Se", "2a", 0.8312, 0, 0.5721]], "relaxed_in": "r²SCAN+rVV10", "starting_structure": "a calculated one, made by putting other elements into a structure from the Materials Project or the Crystallography Open Database and relaxing it with the learned potential PET-OMat"}, "ground_state": {"method": "r²SCAN+rVV10", "program": "dft", "energy_above_hull_meV_per_atom": 26, "magnetic_order": "none"}, "notes_on_the_results": {"notes": ["In r²SCAN+rVV10 the least direct gap is only 0.70 eV, just under our limit of 0.7 eV, below which a response of third order depends strongly on the gap, and may not be converged. So the lines' areas are unsettled, and nothing that rests on them counts as a value.", "Its lines under 50 cm⁻¹ aren't counted among the strongest, in the shares or in the efficiencies. They lie close to the laser's own line, and their areas go nearly as the inverse square of an unsure frequency. As calculated, and in percent of the strongest line above 50 cm⁻¹, the area is 74 at 28 cm⁻¹.", "By the unsettled areas, the line of largest area above 50 cm⁻¹, at 179 cm⁻¹ and of symmetry A′, has an efficiency of 1394 × 10⁻⁹ per cm and steradian, and 16% of the area of all the transverse lines above 50 cm⁻¹. Together, they have 8620 × 10⁻⁹ per cm and steradian.", "The line at 135 cm⁻¹ is 98% as strong as the strongest, so a small error could make them change places.", "In the vibration at 179 cm⁻¹, with the largest move of an atom taken as 0.1 Å, the first-order changes of length include +0.04 Å for Mg–Se (2.53 to 2.60 Å long), −0.08 to −0.03 Å for In–Se (2.54 to 2.64 Å long, and changing most at 2.64) and −0.02 to +0.06 Å for Ag–Se (2.63 to 2.67 Å long, and changing most at 2.67).", "For the three strongest lines above 50 cm⁻¹ by the unsettled areas, the sites with at least 15% of the kinetic energy are: Se1 (58%) and Se3 (19%) in the A′ line at 179 cm⁻¹; Se2 (25%), Se1 (23%) and Ag (22%) in the A′ line at 135 cm⁻¹; Se3 (53%) and Se1 (29%) in the A′ line at 147 cm⁻¹. An element's sites are numbered in the structure's order.", "With a least direct gap of only 0.70 eV in r²SCAN+rVV10, the Raman strengths are rough, and in our test a gap of 1.2 eV gave ZnO the wrong strongest line. They grow fast as a gap narrows, so any error in the gap shows in them, and a laser of 2.33 eV that is near the real gap, or above it, gives other strengths, by resonance.", "Polar modes are given at their transverse frequencies, with only the Raman area that is scattered within about 15 cm⁻¹ of those. Their longitudinal and oblique waves scatter at other frequencies, up to 323 cm⁻¹, and are left out of the lines, the total and the shares.", "A separate calculation of its harmonic spectrum, by frozen waves, found no imaginary mode at its own wavevectors."]}, "run_times": {"this_property": ["r²SCAN+rVV10 finite-difference Γ-point phonons with their ground state (6 atoms, 243 k-points): 2.0 min on 16 vCPUs (AMD EPYC).", "r²SCAN DFPT permittivity and Born charges with their ground state (6 atoms, 243 k-points, further k-points of its own for the field's response): 55 s on 16 vCPUs (AMD EPYC).", "r²SCAN DFPT Raman tensors and χ⁽²⁾ with their ground state (6 atoms, 144 k-points, 700-point k-mesh for the density and further k-points of its own for the field's response): 7.5 min on 16 vCPUs (AMD EPYC).", "Together these used 2.8 vCPU-hours."]}}